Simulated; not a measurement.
{"title": "Hydrogen abstraction by a radical, on β-Si₃N₄(0001) with 6.0 NH₂ and 6.0 NH per nm²: first SiHCl₃ binds at N–H and loses Cl as HCl; and in this step the radical N takes a hydrogen from the grafted group's central atom", "sort": "hydrogen abstraction by a radical", "process": "Steps of this sort occur in a plasma's half-cycle of atomic layer deposition. These molecules and this surface are one of many combinations that were calculated for comparison, and need not be a working process.", "equation": "N–SiHCl₂* + N → N–SiCl₂* + NH", "notation": "A star marks what is bound to the surface. The atoms before a grafted atom count the surface's hydrogens that its ligands have taken, and it may be bonded to more.", "surface": "β-Si₃N₄(0001) with 6.0 NH₂ and 6.0 NH per nm², carrying the product of N–H* + SiHCl₃ → N–SiHCl₂* + HCl. Its Si atom is bonded to one NH of the face's own", "molecules": ["SiHCl₃, trichlorosilane (TCS)", "N, nitrogen atom"], "series": [{"series": "on β-Si₃N₄(0001) with 6.0 NH₂ and 6.0 NH per nm²: first a precursor of Si binds at N–H and loses Cl as HCl; and in this step the radical N takes a hydrogen from the grafted group's central atom", "what_changes": "the rest of the precursor", "here": "SiHCl₃"}, {"series": "on β-Si₃N₄(0001) with 6.0 NH₂ and 6.0 NH per nm²: first SiHCl₃ binds at N–H and loses Cl as HCl; and in this step the radical R takes a hydrogen from the grafted group's central atom", "what_changes": "the radical R", "here": "N"}], "method": {"slab": "The slab was cut from the bulk crystal, with five atomic planes. Its lowest layers are held at the bulk's places, and their cut bonds are capped with H. Its top was annealed with the learned potential PET-MAD-S 1.6, and r²SCAN+rVV10 then chose among several forms. The cell has r²SCAN+rVV10's own lattice constants. The crystal's own narrow channels run straight through the slab, to its held back. For this record DFT relaxed all but the 60 held atoms of the slab's 162 (Si₄₆N₆₉H₄₅Cl₂), in a periodic cell of 13.16 by 13.16 Å at 120° (1.50 nm²) that is 25 Å high. Any DFT that went into making the slab beforehand, as for its lattice constants, was done in our DFT code, another plane-wave PAW code.", "dft": "Plane-wave PAW DFT in VASP 6.6.1, with a cutoff of 500 eV, the Γ point alone, Gaussian smearing of 0.01 eV and a dipole correction. Each gas is one molecule in a box, at the same cutoff. The PAW datasets are VASP's Cl_h, H_GW, N_GW_new and Si, whose projectors are applied in real space on slabs. Structures were converged on r²SCAN+rVV10's own forces, to 0.03 eV/Å unless a doubt says otherwise, by our optimiser, in which a learned potential only chooses the next point. Each energy is then a single point from a fresh start, with its total moment held at a whole number. Where a closed shell on a slab had orbitals that polarise easily, or a narrow gap, a start with opposed moments was tried too, and a triplet if that won, if the gap was narrow or, in r²SCAN+rVV10, if one atom had filled and empty levels close together. A molecule with a small gap was tried at other total moments. Other methods began from r²SCAN+rVV10's moments, and on a slab kept an open shell's total. The lowest state is given, and that search can miss a lower one. The values in HSE06-D3(BJ), rev-vdW-DF2 and RPBE are such single points on r²SCAN+rVV10's structures, and not those methods' own minima or saddles. RPBE has no dispersion term, so can put a state that dispersion binds, as it does a large adsorbed molecule, far too high. Short launches in RPBE start each run, seed its spins, and print the charges of r²SCAN+rVV10's orbitals, which they then hold still. Their energies and forces, of which VASP can warn, aren't used.", "search": "The radical was set down by rule at the most open site, and the path was sought in DFT from there, with no wider search. Each saddle has a negative curvature in DFT, and was followed down on both sides. Another path, or another reaction altogether, may exist.", "clusters": "A value “on a cluster” is the slab's in HSE06-D3(BJ), plus the named method's less HSE06-D3(BJ)'s on H3Cl2N2Si, which is cut from each structure around the reacting atoms, with H on its 1 cut bonds. A gas is its own cluster. Those runs are PySCF's, all-electron and scalar-relativistic (X2C), with density fitting and no counterpoise correction. The functionals are in x2c-TZVPPall with added diffuse functions, and the VV10 and rVV10 terms are evaluated on densities that were converged without them. CCSD(T) is on restricted Hartree–Fock orbitals in x2c-TZVPPall, with a frozen core, and without the empty natural orbitals that MP2 and HSE06 hardly fill. MP2 adds those orbitals and the step to x2c-QZVPPall with diffuse functions, without extrapolating. Whatever the cluster leaves out, such as most of a molecule's binding by dispersion, stays the hybrid's. In six other cases, ωB97M-V's values on a cluster lay a mean 0.07 eV (6%) from its values on the whole slab in our DFT code, mostly binding more, and 0.19 eV (25%) for one adsorption.", "zero_point_terms": "They are harmonic, from the vibrations of 7 atoms at and around the reacting bonds, with all the others held. Each is for r²SCAN+rVV10's own states, and needn't suit a method whose value is between others. DFT's are from central differences of 0.03 Å, which soften the turning of an X–H, so that a free H₂'s or HF's reads up to about 200i cm⁻¹. "}, "known_errors": ["This sort of step hasn't been checked against measurements. Where 17 of our saddles' energies from the gas were set against experiments, mostly for small molecules on silicon and metals, r²SCAN+rVV10 was off by 0.38 eV on average (70% of their mean size), and too low in 16. On the same structures the error was 0.30 eV (55%) in rev-vdW-DF2, 0.28 eV (51%) in RPBE. These checks, and any counts of repeated searches, are from calculations in our DFT code, another code. On our DFT code's structures for 81 cases, VASP's barriers and energies differed from that code's by a mean 0.016 eV in r²SCAN+rVV10 (1.4% of their mean size), by 0.009 eV or less in HSE06-D3(BJ) and RPBE (under 1%), and by 0.031 eV in rev-vdW-DF2 (3%). In the 38 quickest of 64 cases that were repeated whole, r²SCAN+rVV10's values differed by a median 0.013 eV (1%). But three of those searches ended with another path or site, and had values up to fourfold, or 1.5 eV, apart.", "In our DFT code, a finer k-mesh moved barriers and reaction energies by under 0.01 eV on average (under 1%), and by 0.17 eV at most.", "Energies are electronic ones, extrapolated to no smearing, with no zero-point, thermal or entropy terms and no spin–orbit coupling. They hold for this slab and coverage, and the slab's size wasn't varied for this case."], "reacting_bonds": {"site_and_mechanism": "from a SiH bonded to two Cl and one N", "bonds_to_form": ["N163–H160"], "bonds_to_break": ["Si159–H160"]}, "outcome": "One saddle was found on the path.", "values": [{"quantity": "barrier", "definition": "The energy of the saddle less that of the path's start.", "eV": {"r²SCAN+rVV10": 0.41, "CCSD(T) on a cluster": null, "HSE06-D3(BJ)": 0.49, "rev-vdW-DF2": 0.26, "RPBE": 0.29, "ωB97M-V on a cluster": null}, "agreement": "The slab's 3 methods with dispersion span 0.23 eV, or 56% of r²SCAN+rVV10's value.", "zero_point_term_to_add_eV": {"r²SCAN+rVV10": -0.11}}, {"quantity": "saddle's energy from the gas", "definition": "The energy of the saddle less that of the reactants apart. It's negative where the saddle lies below the gas's level.", "eV": {"r²SCAN+rVV10": 0.3, "CCSD(T) on a cluster": null, "HSE06-D3(BJ)": 0.4, "rev-vdW-DF2": 0.13, "RPBE": 0.32, "ωB97M-V on a cluster": null}, "agreement": "The slab's 3 methods with dispersion agree on the sign, and span 0.27 eV, or 90% of r²SCAN+rVV10's value. RPBE, without dispersion, has the same sign as r²SCAN+rVV10.", "zero_point_term_to_add_eV": {"r²SCAN+rVV10": -0.1}}, {"quantity": "reverse barrier", "definition": "The energy of the saddle less that of the path's end.", "eV": {"r²SCAN+rVV10": 0.21, "CCSD(T) on a cluster": null, "HSE06-D3(BJ)": 0.33, "rev-vdW-DF2": 0.18, "RPBE": 0.29, "ωB97M-V on a cluster": null}, "agreement": "The slab's 3 methods with dispersion span 0.15 eV, or 71% of r²SCAN+rVV10's value.", "zero_point_term_to_add_eV": {"r²SCAN+rVV10": -0.1}}, {"quantity": "largest rise", "definition": "Each method's own largest rise from one state to a later one, between the reactants and the products, among the states that it calculated. In r²SCAN+rVV10 it's from the path's start to the products apart.", "eV": {"r²SCAN+rVV10": 0.43, "CCSD(T) on a cluster": null, "HSE06-D3(BJ)": 0.49, "rev-vdW-DF2": 0.31, "RPBE": 0.32, "ωB97M-V on a cluster": null}, "agreement": "The slab's 3 methods with dispersion span 0.18 eV, or 42% of r²SCAN+rVV10's value.", "zero_point_term_to_add_eV": {"r²SCAN+rVV10": -0.06}}, {"quantity": "adsorption energy", "definition": "The energy of the path's start less that of the reactants apart. It's negative where the gas binds, before it reacts. That state is only where the aimed path led, and no other place was searched.", "eV": {"r²SCAN+rVV10": -0.11, "CCSD(T) on a cluster": null, "HSE06-D3(BJ)": -0.09, "rev-vdW-DF2": -0.14, "RPBE": 0.03, "ωB97M-V on a cluster": null}, "agreement": "The slab's 3 methods with dispersion agree on the sign, and span 0.05 eV, or 45% of r²SCAN+rVV10's value.", "zero_point_term_to_add_eV": {"r²SCAN+rVV10": 0.01}}, {"quantity": "reaction energy", "definition": "The energy of the products apart less that of the reactants apart. It's negative where the step releases energy. The surface after was relaxed from this path's end, and may not be in its lowest form.", "eV": {"r²SCAN+rVV10": 0.31, "CCSD(T) on a cluster": null, "HSE06-D3(BJ)": 0.25, "rev-vdW-DF2": 0.17, "RPBE": 0.01, "ωB97M-V on a cluster": null}, "agreement": "The slab's 3 methods with dispersion agree on the sign, and span 0.14 eV, or 45% of r²SCAN+rVV10's value.", "zero_point_term_to_add_eV": {"r²SCAN+rVV10": -0.05}}, {"quantity": "reaction energy before anything leaves", "definition": "The energy of the path's end less that of the reactants apart.", "eV": {"r²SCAN+rVV10": 0.09, "CCSD(T) on a cluster": null, "HSE06-D3(BJ)": 0.07, "rev-vdW-DF2": -0.05, "RPBE": 0.03, "ωB97M-V on a cluster": null}, "agreement": "The slab's 3 methods with dispersion disagree on the sign, and span 0.14 eV.", "zero_point_term_to_add_eV": {"r²SCAN+rVV10": 0.0}}, {"quantity": "desorption energy of what leaves", "definition": "The energy of the products apart less that of the path's end. It includes the surface's relaxation afterwards, and no barrier to it was searched for.", "eV": {"r²SCAN+rVV10": 0.22, "CCSD(T) on a cluster": null, "HSE06-D3(BJ)": 0.17, "rev-vdW-DF2": 0.22, "RPBE": -0.02, "ωB97M-V on a cluster": null}, "agreement": "The slab's 3 methods with dispersion agree on the sign, and span 0.05 eV, or 23% of r²SCAN+rVV10's value.", "zero_point_term_to_add_eV": {"r²SCAN+rVV10": -0.05}}], "rate_constants": {"about": "log₁₀ of rates in s⁻¹ over one saddle at one site, by harmonic transition-state theory. Each takes its method's energies, and r²SCAN+rVV10's quantum vibrations of the atoms that the zero-point terms cover, with those under 50 cm⁻¹ raised to that. The spread is that of the methods with dispersion. It isn't the whole error, since tunnelling, other paths, anharmonic motion and the other atoms' entropy are left out. None is given where a barrier is too low for the theory, or from a molecule that the method binds by under 3kT. They haven't been checked against measurements, and aren't rates of growth or etching.", "tables": [{"of": "From the gas over the saddle. It's for a free site and an ideal gas at 1 Torr, and holds while adsorbed molecules mostly desorb again. None is given where they would mostly fill the site.", "rates": [{"celsius": 100, "log10_per_second": {"r²SCAN+rVV10": 2.1, "HSE06-D3(BJ)": 0.7, "rev-vdW-DF2": 4.4, "RPBE": 1.8}, "spread_in_decades": 3.7}, {"celsius": 200, "log10_per_second": {"r²SCAN+rVV10": 2.7, "HSE06-D3(BJ)": 1.6, "rev-vdW-DF2": 4.5, "RPBE": 2.5}, "spread_in_decades": 2.9}, {"celsius": 300, "log10_per_second": {"r²SCAN+rVV10": 3.1, "HSE06-D3(BJ)": 2.2, "rev-vdW-DF2": 4.6, "RPBE": 3.0}, "spread_in_decades": 2.4}, {"celsius": 400, "log10_per_second": {"r²SCAN+rVV10": 3.4, "HSE06-D3(BJ)": 2.7, "rev-vdW-DF2": 4.7, "RPBE": 3.3}, "spread_in_decades": 2.0}]}, {"of": "From the path's start over the saddle. The molecule can desorb instead, so this doesn't rank gases by how readily they react.", "rates": [{"celsius": 100, "log10_per_second": {"r²SCAN+rVV10": 8.2, "HSE06-D3(BJ)": null, "rev-vdW-DF2": 10.2, "RPBE": null}}, {"celsius": 200, "log10_per_second": {"r²SCAN+rVV10": null, "HSE06-D3(BJ)": null, "rev-vdW-DF2": 10.7, "RPBE": null}}]}, {"of": "Backwards from the path's end over the saddle. The molecule can desorb instead, so this doesn't rank gases by how readily they react.", "rates": [{"celsius": 100, "log10_per_second": {"r²SCAN+rVV10": 10.6, "HSE06-D3(BJ)": 9.0, "rev-vdW-DF2": 11.1, "RPBE": null}, "spread_in_decades": 2.1}, {"celsius": 200, "log10_per_second": {"r²SCAN+rVV10": 10.9, "HSE06-D3(BJ)": 9.7, "rev-vdW-DF2": 11.3, "RPBE": null}, "spread_in_decades": 1.6}, {"celsius": 300, "log10_per_second": {"r²SCAN+rVV10": 11.1, "HSE06-D3(BJ)": null, "rev-vdW-DF2": 11.4, "RPBE": null}}]}]}, "notes": ["A separate search over sites and conformers found no product of this equation alone that lies more than 0.05 eV below this path's.", "CCSD(T) on a cluster gave no energy for the arriving gas, the path's start, the saddle, the path's end and the leaving gas. A closed shell or a doublet on the cluster can't stand for the slab's spin.", "ωB97M-V on a cluster gave no energy for the arriving gas, the path's start, the saddle, the path's end and the leaving gas. A closed shell or a doublet on the cluster can't stand for the slab's spin.", "HSE06-D3(BJ)'s exact exchange is on VASP's coarser grid (PRECFOCK = Fast). "], "states": {"about": "All of these are r²SCAN+rVV10's, unless a key names another method. An atom's number is its place in the cell, and a bonded neighbour is any atom within about 1.3 times the sum of the covalent radii, which at a saddle can be a mere contact. Energies count from the surface before the step, with any arriving gas far away. An imaginary wavenumber is from DFT's curvature along a direction that the optimiser's model gave, so its size is roughly a lower limit. Stiff vibrations are the harmonic ones above 1300 cm⁻¹, of the atoms around the reacting bonds alone. An atom's moment is that within its Voronoi cell. A slab's gap and edges are those of the whole thin slab at its k-points, surface states and underside included, so they aren't the material's own. Where a molecule has no bound empty level, its LUMO is a state of its box. The dipole is the whole cell's, and is positive where its positive end is on top. Bader's charges are from VASP's smooth valence density, in basins that critic2 found, and in tests lay up to 0.23 e from those of our DFT code (about 6% of Si's, and 10% of H's). ", "in_order": [{"state": "the surface before the step", "is": "a minimum", "lengths_Å": {"Si159–H160": 1.47}, "stiff_vibrations_per_cm": [2256, 3192], "bonded_neighbours_Å": {"Si159": "H160 1.47, N134 1.67, Cl162 2.05, Cl161 2.07", "H160": "Si159 1.47"}, "bader_charges_e": {"Si159": 2.88, "H160": -0.64}, "gap_eV": {"r²SCAN+rVV10": 4.03, "HSE06-D3(BJ)": 4.51}, "band_edges_from_the_vacuum_eV": {"r²SCAN+rVV10": {"highest_filled": -4.84, "lowest_empty": -0.8}, "HSE06-D3(BJ)": {"highest_filled": -5.45, "lowest_empty": -0.94}}, "dipole_e_Å": 0.26}, {"state": "the arriving gas", "is": "an atom of N", "bonded_neighbours_Å": {"N163": "none"}, "bader_charges_e": {"N163": 0.0}, "moments_muB": {"molecule": 3.0, "N163": 3.0}}, {"state": "the path's start", "is": "a minimum", "energy_eV": -0.11, "lengths_Å": {"N163–H160": 3.21, "Si159–H160": 1.47}, "stiff_vibrations_per_cm": [2260, 3200], "bonded_neighbours_Å": {"Si159": "H160 1.47, N134 1.67, Cl162 2.05, Cl161 2.07", "H160": "Si159 1.47", "N163": "none"}, "bader_charges_e": {"Si159": 2.88, "H160": -0.64, "N163": -0.03}, "moments_muB": {"cell": 3.0, "N163": 2.9}, "gap_eV": {"r²SCAN+rVV10": 1.45, "HSE06-D3(BJ)": 2.45}, "dipole_e_Å": 0.23}, {"state": "the saddle", "is": "a saddle", "energy_eV": 0.3, "lengths_Å": {"N163–H160": 1.3, "Si159–H160": 1.73}, "angles_deg": {"Si159–H160–N163": 171}, "imaginary_wavenumber_per_cm": 1255, "stiff_vibrations_per_cm": [3122], "bonded_neighbours_Å": {"Si159": "N134 1.67, H160 1.73, Cl162 2.06, Cl161 2.07", "H160": "N163 1.30, Si159 1.73", "N163": "H160 1.30"}, "bader_charges_e": {"Si159": 2.45, "H160": -0.05, "N163": -0.24}, "moments_muB": {"cell": 3.0, "N163": 2.28, "H160": 0.22, "Si159": 0.21}, "gap_eV": {"r²SCAN+rVV10": 1.45, "HSE06-D3(BJ)": 2.44}, "dipole_e_Å": 0.16}, {"state": "the path's end", "is": "a minimum", "energy_eV": 0.09, "lengths_Å": {"N163–H160": 1.05, "Si159–H160": 2.94}, "stiff_vibrations_per_cm": [3126, 3152], "bonded_neighbours_Å": {"Si159": "N134 1.68, Cl162 2.07, Cl161 2.08", "H160": "N163 1.05", "N163": "H160 1.05"}, "bader_charges_e": {"Si159": 2.19, "H160": 0.37, "N163": -0.42}, "moments_muB": {"cell": 3.0, "N163": 1.8, "Si159": 0.54, "H160": 0.21, "Cl161": 0.11}, "gap_eV": {"r²SCAN+rVV10": 1.37, "HSE06-D3(BJ)": 2.33}, "dipole_e_Å": 0.16}, {"state": "the surface after the step", "is": "a minimum", "stiff_vibrations_per_cm": [3143], "bonded_neighbours_Å": {"Si159": "N134 1.68, Cl162 2.07, Cl161 2.08"}, "bader_charges_e": {"Si159": 2.19}, "moments_muB": {"cell": 1.0, "Si159": 0.61, "Cl161": 0.11}, "gap_eV": {"r²SCAN+rVV10": 1.85, "HSE06-D3(BJ)": 2.57}, "band_edges_from_the_vacuum_eV": {"r²SCAN+rVV10": {"highest_filled": -4.91, "lowest_empty": -3.06}, "HSE06-D3(BJ)": {"highest_filled": -5.53, "lowest_empty": -2.95}}, "dipole_e_Å": 0.2}, {"state": "the leaving gas", "is": "a molecule of NH", "lengths_Å": {"N163–H160": 1.04}, "stiff_vibrations_per_cm": [3244], "bonded_neighbours_Å": {"H160": "N163 1.04", "N163": "H160 1.04"}, "bader_charges_e": {"H160": 0.37, "N163": -0.37}, "moments_muB": {"molecule": 2.0, "N163": 1.85, "H160": 0.15}, "homo_lumo_gap_eV": {"r²SCAN+rVV10": 5.1, "HSE06-D3(BJ)": 6.36}}]}, "structures": {"about": "Positions in Å of the reacting groups and the atoms that hold them, with the vacuum along +z. The slab is periodic in its plane, so two bonded atoms may be printed a cell apart. The minima and saddles are r²SCAN+rVV10's.", "the path's start": "N134 2.00 8.88 14.38; Si159 2.19 9.30 15.99; H160 3.20 10.35 16.23; Cl161 0.46 10.00 16.88; Cl162 2.76 7.62 17.03; N163 6.27 11.18 16.60", "the saddle": "N134 1.96 8.87 14.39; Si159 2.31 9.24 15.98; H160 3.80 10.08 16.27; Cl161 0.82 10.32 16.94; Cl162 2.58 7.48 17.02; N163 4.99 10.51 16.55", "the path's end": "N134 1.95 8.89 14.40; Si159 2.50 9.30 15.93; H160 5.06 10.60 16.52; Cl161 1.17 10.50 17.00; Cl162 2.77 7.56 17.01; N163 5.98 11.10 16.53"}, "run_times": ["search for the lowest product with the learned potential PET-MAD and D3(BJ), 2 runs (163 to 164 atoms): 392 to 613 s each on 16 vCPUs (AMD EPYC).", "first guesses at the step's saddles with the learned potential PET-MAD and D3(BJ) (164 atoms): 1,005 s on 16 vCPUs (AMD EPYC).", "relaxations with a learned potential, and not DFT (162 atoms): 35 s on one shared H100.", "checks of the proposed structures with the learned potential PET-MAD and D3(BJ) (164 atoms): 53 s on 8 vCPUs (AMD EPYC).", "single points of a molecule or a capped cluster in HSE06-D3(BJ), ωB97M-V, r²SCAN+rVV10, in a triple-zeta basis, in PySCF, 2 runs (6 to 7 atoms): 38 to 89 s each on 8 vCPUs (Intel Xeon).", "CCSD(T) of a molecule or a capped cluster in a triple-zeta basis, with MP2 in a quadruple-zeta one, in PySCF (7 atoms): 29 s on 8 vCPUs (Intel Xeon).", "CCSD(T) of a molecule or a capped cluster in a triple-zeta basis, with MP2 in a quadruple-zeta one, in PySCF (6 atoms): 77 s on 16 vCPUs (Intel Xeon)."]}